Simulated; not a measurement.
{"formula": "Cs2SrNiF6", "space_group": "Fm-3m", "property": "band gap", "method": {"name": "HSE06, without phonons or spin–orbit coupling", "program": "dft", "known_error": "In our tests on 44 magnetic insulators of 3d metals, HSE06 missed the measured gap, mostly an edge of absorption, by 0.7 eV on average, and was usually too wide."}, "notes": ["Whether the gap is direct is judged in the zone of the magnetic cell, which is twice as large as the crystal's primitive cell and folds its bands.", "Excitations within a partly filled d shell can absorb light far below this gap.", "The remaining notes are on the crystal's structure and ground state.", "r²SCAN+U can choose the wrong magnetic order, or give one to a crystal that really has none."], "caution": "The crystal's structure or ground state is in some doubt; see the notes after the results.", "values": {"band_gap_eV": 6.63, "gap_type": "direct", "least_direct_gap_eV": 6.63, "sizes_of_the_largest_moments_within_atomic_spheres_μB": {"Ni": 1.77}}, "structure": {"cell": {"a": 8.887}, "sites": [["Cs", "8c", 0.25, 0.25, 0.25], ["Sr", "4a", 0, 0, 0], ["Ni", "4b", 0.5, 0.5, 0.5], ["F", "24e", 0.2707, 0, 0]], "relaxed_in": "r²SCAN+U (U = 2.4 eV on Ni)", "starting_structure": "a calculated one from the Alexandria database"}, "ground_state": {"method": "r²SCAN+U", "program": "dft", "energy_above_hull_meV_per_atom": 12, "band_gap_eV": 5.54, "magnetic_order": "antiferromagnetic", "kind_of_order_is_decided_in_this_method": false}, "notes_on_the_results": {"notes": ["The remaining notes are on the crystal's structure and ground state.", "The magnetic order is undecided, since the lowest states are too close to rank with confidence.", "The gap depends on the order: in r²SCAN+U and on the same k-points, another state, with a net moment of 2.0 μB per formula unit, has a gap that is 0.09 eV narrower."]}, "run_times": {"this_property": ["HSE06 single point with band energies (20 atoms, 25 k-points, bands at 3 k-points, spin-polarised): 70 s on 16 vCPUs (Intel Xeon)."]}}